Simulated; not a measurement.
{"fragment": "COH", "formula": "CHO", "face": "MnP-type RhSi(011)", "about": "Part of a network of reactions for the thermal atomic layer deposition of RhSi on itself. The slab was cut from the crystal at rev-vdW-DF2's lattice (a = 5.570, b = 3.107, c = 6.393 Å), and is 7.0 Å thick, with its lowest 50% of atoms held and Si outermost. In rev-vdW-DF2 it had the lowest surface energy of 38 endings of 9 low-index faces that aren't polar, each in its smallest cell, at chemical potentials midway between those of the film's equilibria with its two neighbouring solids. In rev-vdW-DF2's tests of this slab with Cl, CO and an adatom, a finer k-mesh than the energies' moved an energy of adsorption by up to 0.02 eV (1.2%), and more held layers by 0.05 eV (3.8%), where the percentages are of those energies' mean size. The film is taken to be this form of the crystal, though it may grow in another, or be amorphous.", "method": "Plane-wave PAW DFT. rev-vdW-DF2 made the structures and vibrations, from starts that learned potentials proposed, and r²SCAN+rVV10, optB88-vdW and RPBE are single points on those structures. optB88-vdW is close kin to rev-vdW-DF2, so their agreement shows little, and RPBE has no dispersion, so it binds large fragments too weakly. A star marks what is adsorbed. Each fragment is alone in its cell on a clean face, where a film that grows is crowded and rough. Energies are electronic, with no zero-point energy unless they say so. The slab is Rh48Si48, with its lowest 48 atoms held, in a cell of 1.58 nm² by 22.5 Å, with a dipole correction. Its k-mesh is 2×2 shifted for structures and 2×2 shifted for energies, which are extrapolated from a Gaussian smearing of 0.2 eV. Each energy had a search for lower electronic states. rev-vdW-DF2's also tested for a magnet, and the other methods have spin only where it found one. Free molecules and solids were relaxed in rev-vdW-DF2 too, in cells and meshes of their own, and each method has one cutoff for them and the slab. Atoms count as bonded within 1.22 times the sum of their covalent radii plus 0.1 Å, and hollows of different stacking aren't told apart. Wavenumbers are with the slab held still, so by the reduced mass the stretch of a bond to one of its atoms is too low, by up to about half where that atom is much the lighter.", "search": "The learned potential PET-MAD relaxed 40 starts, which were made by docking it at random sites. It then tried 16 changes to the lowest. Another learned potential relaxed 96 more starts. DFT relaxed 5 of the proposed structures.", "known_errors": ["Against 9 binding energies of H, O and small molecules on Ru, Rh and Ir, derived from measurements, the mean absolute error was 0.33 eV (29% of the mean size) in rev-vdW-DF2, 0.49 (43%) in r²SCAN+rVV10, 0.33 (29%) in optB88-vdW and 0.29 (25%) in RPBE. In rev-vdW-DF2, all of them were too strong. RPBE's error is mostly that of NH₃ and two alkanes, which it binds too weakly or not at all. In rev-vdW-DF2, 7 differences between them of over 0.2 eV (0.61 on average) were 25% off, and 100% had the right sign. So rev-vdW-DF2 missed our pass mark (0.2 eV and 25%, with differences under 50% off and 85% right in sign). Trends between faces are barely tested. No measured case had a halogen, a precursor or a large ligand, or was on Mo or a compound.", "A random 75 early fragments were searched again, about three times as hard and from another seed. In rev-vdW-DF2 that found a state over 0.1 eV lower (3% of a mean formation energy) in 6 of them, by at most 0.8 eV. The larger ones among them had had about 50 to 65 starts on PET-MAD, where later ones have 112."], "first_starts_that_became_something_else_on_PET-MAD": {"CO* + H*": 1}, "formation_energy_eV": {"reaction": "CH4(g) + H2O(g) → COH* + 2.5 H2(g)", "rev-vdW-DF2": 2.57, "r²SCAN+rVV10": 2.78, "optB88-vdW": 2.55, "RPBE": 3.11, "range": "0.56 eV, 20% of their mean size (0.23 eV without RPBE)", "signs": "agree"}, "in_rev-vdW-DF2": {"bonded": "C to 1 Rh and 1 Si", "bonds_to_the_slab_Å": {"C1–Si(s)": [1.84], "C1–Rh(s)": [1.97]}, "own_bonds_Å": {"C1–O2": 1.31, "O2–H3": 0.99}, "bader_charge_e": -0.61, "bader_charges_e": {"C1": -0.1, "O2": -1.08, "H3": 0.57}, "work_function_eV": {"clean": 4.84, "with_it": 4.67}, "d_band_centre_of_the_bonded_atoms_when_clean_eV": -2.06, "largest_move_of_a_slab_atom_Å": 0.29, "wavenumbers_cm-1": "71 177 350 409 553 617 1206 1355 3449", "poses_and_their_eV_above_it_on_the_structures_mesh": [["C to 2 Rh and 1 Si", 0.0], ["C to 1 Rh and 1 Si", 0.0], ["C to 1 Rh and 1 Si", 0.04], ["C to 2 Rh", 0.05]], "structure_Å": "C1 0.00 0.00 1.10; O2 0.01 0.52 2.30; H3 0.11 1.50 2.24; Rh(s) 0.36 0.74 -0.69; Si(s) 0.09 -1.63 0.25"}, "run_times": ["a search for a fragment's poses with the learned potential PET-MAD (99 atoms): 169 s on 16 vCPUs (AMD EPYC).", "relaxations with a learned potential, and not DFT (99 atoms): 13 s on one shared H100.", "rev-vdW-DF2 relaxation of a slab, 6 runs (96 to 99 atoms): 34 to 160 s each on 16 vCPUs (AMD EPYC).", "rev-vdW-DF2 single point on a slab, with a search for lower electronic states, 4 runs (96 to 99 atoms): 20 to 292 s each on 16 vCPUs (AMD EPYC).", "r²SCAN+rVV10 single point on a slab, with a search for lower electronic states, 2 runs (96 to 99 atoms): 98 to 162 s each on 16 vCPUs (AMD EPYC).", "optB88-vdW single point on a slab, with a search for lower electronic states, 2 runs (96 to 99 atoms): 34 to 41 s each on 16 vCPUs (AMD EPYC).", "RPBE single point on a slab, with a search for lower electronic states, 2 runs (96 to 99 atoms): 19 to 25 s each on 16 vCPUs (AMD EPYC).", "rev-vdW-DF2 force constants of an adsorbate by finite differences in the DFT code (99 atoms): 406 s on 16 vCPUs (AMD EPYC)."]}